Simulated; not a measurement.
{"step": "CH3CH2CH2CH2* → CH3CH2CH2CH* + H*", "face": "Al₃Sc(111)", "about": "Part of a network of reactions for the thermal atomic layer deposition of Al3Sc on itself. The slab was cut from the crystal at rev-vdW-DF2's lattice (a = 4.094 Å), and is 7.3 Å thick, with its lowest 50% of atoms held and Al and Sc outermost. In rev-vdW-DF2 it had the lowest surface energy of 9 endings of 5 low-index faces that aren't polar, each in its smallest cell, at chemical potentials midway between those of the film's equilibria with its two neighbouring solids. In rev-vdW-DF2's tests of this slab with Cl, CO and an adatom, a finer k-mesh than the energies' moved an energy of adsorption by up to 0.03 eV (2.3%), a wider cell (where the site was the same) by 0.04 eV (2.8%), and more held layers by 0.11 eV (7.6%), where the percentages are of those energies' mean size.", "method": "Plane-wave PAW DFT in our DFT code. rev-vdW-DF2 made the structures and vibrations, from starts that learned potentials proposed, and r²SCAN+rVV10, optB88-vdW and RPBE are single points on those structures. optB88-vdW is close kin to rev-vdW-DF2, so their agreement shows little, and RPBE has no dispersion, so it binds large fragments too weakly. A star marks what is adsorbed. Each fragment is alone in its cell on a clean face, where a film that grows is crowded and rough. Energies are electronic, with no zero-point energy unless they say so. The slab is Al48Sc16, with its lowest 32 atoms held, in a cell of 1.16 nm² by 25 Å, with a dipole correction. Its k-mesh is 2×2 shifted for structures and 3×3 shifted for energies, which are extrapolated from a Gaussian smearing of 0.2 eV. Each energy had a search for lower electronic states. rev-vdW-DF2's also tested for a magnet, and the other methods have spin only where it found one. Wavenumbers are with the slab held still, so by the reduced mass the stretch of a bond to one of its atoms is too low, by up to about half where that atom is much the lighter. Reactants and products are each at their lowest found, and apart, from runs that aren't among those timed here. Atoms count as bonded within 1.22 times the sum of their covalent radii plus 0.1 Å, and hollows of different stacking aren't told apart.", "search": "The learned potential PET-MAD began 18 scans and 40 guesses with the bonds half made, and refined the lowest, which it also tried at 24 other places. Another learned potential climbed from 32 copies of the lowest tops. DFT tried 3 of the lowest paths, and a lower one may exist. Moves between sites and conformers are taken to be faster than the step. One calculator jumped between all these structures, which is the likely cause of any warning on its trajectory's energy.", "known_errors": ["Against 15 barriers of small molecules on Ru, Rh, Ir and NiAl, derived from measurements (three are those of functionals that match molecular beams, one of them RPBE), the mean absolute error was 0.41 eV (46% of the mean size) in rev-vdW-DF2, 0.50 (55%) in r²SCAN+rVV10, 0.35 (39%) in optB88-vdW and 0.16 (18%) in RPBE. On average rev-vdW-DF2 put the 7 from the gas 0.56 eV (77%) too low, the 5 splittings on the surface 0.29 eV (31%) too low and the 3 recombinations 0.28 eV (22%) too high. In rev-vdW-DF2, 29 differences between them of over 0.2 eV (0.87 on average) were 58% off, and 86% had the right sign. So rev-vdW-DF2 missed our pass mark (0.2 eV and 25%, with differences under 50% off and 85% right in sign). RPBE met it. Trends between faces are barely tested. No measured case had a halogen, a precursor or a large ligand, or was on Mo or a silicide.", "A random 162 steps were searched again on PET-MAD alone, about three times as hard and from another seed. In rev-vdW-DF2 its top was over 0.1 eV lower (about 14% of a typical barrier) in 24, and that much higher in 11. Only 10 of the lower ones were converged saddles that lead to the products, and those were at most 0.5 eV lower.", "As a test of the program alone, VASP made r²SCAN+rVV10 single points on the same structures for 1099 steps of smaller fragments without spin. Its barriers differed from our DFT code's by a mean 0.004 eV (0.6% of their mean size), and by at most 0.03."], "outcome": "The top is a saddle that was converged on DFT's forces, with a negative curvature along its mode. DFT relaxations from its two sides gave the structures before and after it. Those could stop at 0.05 eV/Å, so either may be a shelf and no true minimum.", "top_above_the_reactants_eV": {"rev-vdW-DF2": 0.91, "r²SCAN+rVV10": 0.95, "optB88-vdW": 0.94, "RPBE": 1.03, "range": "0.12 eV, 13% of their mean size (0.04 eV without RPBE)"}, "reaction_energy_eV": {"rev-vdW-DF2": -0.32, "r²SCAN+rVV10": -0.37, "optB88-vdW": -0.34, "RPBE": -0.16, "range": "0.21 eV, 71% of their mean size (0.05 eV without RPBE)", "signs": "agree"}, "rates": {"about": "By transition-state theory, at kT/h over the highest in free energy of the top and the two sides, with no tunnelling, diffusion or count of equivalent paths. Where two fragments meet, a constant is per site, and is to be multiplied by both coverages. The adsorbate's atoms vibrate harmonically on a rigid slab, with imaginary modes and those under 50 cm⁻¹ raised to that, which understates the entropy of what is loosely bound.", "°C": [200, 300, 400], "forward": {"rev-vdW-DF2_zero_point_change_to_the_top_eV": -0.17, "rev-vdW-DF2_prefactor_over_the_top_at_300_°C_per_s": "6.5e+12", "log10_rate_constant_per_s": {"rev-vdW-DF2": [4.9, 6.3, 7.3], "r²SCAN+rVV10": [4.4, 5.9, 7.0], "optB88-vdW": [4.5, 6.0, 7.1], "RPBE": [3.5, 5.2, 6.4], "range": [1.4, 1.1, 0.9], "range_without_RPBE": [0.5, 0.4, 0.3]}}, "backward": {"rev-vdW-DF2_zero_point_change_to_the_top_eV": -0.02, "rev-vdW-DF2_prefactor_over_the_top_at_300_°C_per_s": "1.4e+13", "log10_rate_constant_per_s": {"rev-vdW-DF2": [0.2, 2.5, 4.1], "r²SCAN+rVV10": [-0.8, 1.7, 3.4], "optB88-vdW": [-0.4, 2.0, 3.7], "RPBE": [0.6, 2.8, 4.4], "range": [1.4, 1.1, 1.0], "range_without_RPBE": [1.0, 0.8, 0.7]}}}, "in_rev-vdW-DF2": {"apart": {"CH3CH2CH2CH2*": "C to 1 Al and 1 Sc; C to 1 Sc; H to 1 Sc (×2)", "CH3CH2CH2CH*": "C to 2 Al and 1 Sc; C to 1 Sc; H to 1 Sc", "H*": "H to 2 Al and 1 Sc"}, "along_the_path": {"before": {"eV_against_the_top_on_the_structures_mesh": -0.88, "parting_C1–H3_Å": 1.1, "bonded": "C to 1 Al and 1 Sc; C to 1 Sc; H to 1 Sc"}, "top": {"eV_against_the_top_on_the_structures_mesh": 0.0, "parting_C1–H3_Å": 1.62, "bonded": "C to 2 Al and 1 Sc; H to 1 Al and 1 Sc; C to 1 Sc; H to 1 Sc"}, "after": {"eV_against_the_top_on_the_structures_mesh": -1.17, "parting_C1–H3_Å": 3.25, "bonded": "C to 2 Al and 1 Sc; H to 2 Al and 1 Sc; C to 1 Sc; H to 1 Sc"}}, "at_the_top": {"bonds_to_the_slab_Å": {"C1–Al(s)": [2.11, 2.5], "C1–Sc(s)": [2.28], "H3–Al(s)": [1.92], "H3–Sc(s)": [1.99], "C4–Sc(s)": [2.67], "H5–Sc(s)": [2.21]}, "own_bonds_Å": {"C1–C4": 1.52, "C4–C7": 1.53, "C7–C10": 1.53}, "bader_charge_e": -1.43, "bader_charges_e": {"C1": -0.95, "C4": 0.01, "C7": 0.06, "C10": 0.03}, "work_function_eV": {"clean": 4.43, "with_it": 3.96}, "d_band_centre_of_the_bonded_atoms_when_clean_eV": 1.95, "largest_move_of_a_slab_atom_Å": 0.23, "wavenumbers_cm-1": "1116i 32 41 101 143 185 215 257 317 404 535 697 733 820 861 971 1007 1031 1039 1095 1148 1213 1267 1268 1278 1318 1365 1428 1447 1449 1459 2613 2905 2923 2937 2942 2956 2997 3015", "structure_Å": "C1 0.00 0.00 1.45; H2 -0.39 -0.90 1.96; H3 -1.42 0.62 0.98; C4 0.27 1.10 2.46; H5 0.37 2.12 1.98; H6 1.28 0.96 2.89; C7 -0.77 1.24 3.58; H8 -1.78 1.28 3.12; H9 -0.74 0.32 4.19; C10 -0.54 2.47 4.44; H11 0.46 2.46 4.90; H12 -1.28 2.54 5.25; H13 -0.62 3.39 3.83; Sc(s) -0.12 1.65 -0.12; Al(s) -1.68 -0.87 -0.19; Al(s) 1.39 -0.79 0.07"}}, "run_times": ["a search for a fragment's poses with the learned potential PET-MAD (77 atoms): 754 s on 16 vCPUs (AMD EPYC).", "a search for a step's saddles with the learned potential PET-MAD (77 atoms): 1,430 s on 16 vCPUs (AMD EPYC).", "rev-vdW-DF2 search for a saddle and its ends in our DFT code, with the learned potential PET-MAD choosing the steps (77 atoms): 987 s on 16 vCPUs (AMD EPYC).", "rev-vdW-DF2 relaxation of a slab in our DFT code (64 atoms): 17 s on 16 vCPUs (AMD EPYC).", "rev-vdW-DF2 single point on a slab in our DFT code, with a search for lower electronic states, 3 runs (64 to 77 atoms): 14 to 249 s each on 16 vCPUs (AMD EPYC).", "r²SCAN+rVV10 single point on a slab in our DFT code, with a search for lower electronic states, 2 runs (64 to 77 atoms): 59 to 122 s each on 16 vCPUs (AMD EPYC).", "optB88-vdW single point on a slab in our DFT code, with a search for lower electronic states, 2 runs (64 to 77 atoms): 23 to 45 s each on 16 vCPUs (AMD EPYC).", "RPBE single point on a slab in our DFT code, with a search for lower electronic states, 2 runs (64 to 77 atoms): 12 to 26 s each on 16 vCPUs (AMD EPYC).", "searches for saddles and their ends with a learned potential, and not DFT (77 atoms): 18 s on one shared H100.", "rev-vdW-DF2 force constants of an adsorbate by finite differences in our DFT code, 3 runs (77 atoms): 276 to 320 s each on 16 vCPUs (AMD EPYC)."]}